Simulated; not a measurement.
{"series": "CH3C(O)CHC(CH2)O* → CH2C(O)CHC(CH2)O* + H*, on the clean faces of conductors", "what_changes": "the face", "about": "These values are gathered from the members' own records, and the series may have further members that aren't given here. A pair of members is compared in the methods that have both. The methods disagree on it if two put it in opposite orders, each by more than any stated margin, and it's otherwise too close to tell if one is within that margin. Signs are counted likewise. A percentage is null where the mean size is within the margin. Agreement between methods doesn't show that they're right.", "quantities": [{"quantity": "the reaction's energy, in eV", "methods_and_checks": ["Plane-wave PAW DFT. rev-vdW-DF2 made the structures and vibrations, from starts that learned potentials proposed, and r²SCAN+rVV10, optB88-vdW and RPBE are single points on those structures. optB88-vdW is close kin to rev-vdW-DF2, so their agreement shows little, and RPBE has no dispersion, so it binds large fragments too weakly. A star marks what is adsorbed. Each fragment is alone in its cell on a clean face, where a film that grows is crowded and rough. Energies are electronic, with no zero-point energy unless they say so. Against 9 binding energies of H, O and small molecules on Ru, Rh and Ir, derived from measurements, the mean absolute error was 0.33 eV (29% of the mean size) in rev-vdW-DF2, 0.49 (43%) in r²SCAN+rVV10, 0.33 (29%) in optB88-vdW and 0.29 (25%) in RPBE. In rev-vdW-DF2, all of them were too strong. RPBE's error is mostly that of NH₃ and two alkanes, which it binds too weakly or not at all. In rev-vdW-DF2, 7 differences between them of over 0.2 eV (0.61 on average) were 25% off, and 100% had the right sign. So rev-vdW-DF2 missed our pass mark (0.2 eV and 25%, with differences under 50% off and 85% right in sign). Trends between faces are barely tested. No measured case had a halogen, a precursor or a large ligand, or was on Mo or a compound."], "members": [{"member": "Co(0001)", "rev-vdW-DF2": -0.13, "r²SCAN+rVV10": -0.29, "optB88-vdW": -0.01, "RPBE": 0.14}, {"member": "Ir(100)", "rev-vdW-DF2": -0.48, "r²SCAN+rVV10": -0.62, "optB88-vdW": -0.43, "RPBE": -0.36}, {"member": "Mo(111)", "rev-vdW-DF2": -0.37, "r²SCAN+rVV10": -0.45, "optB88-vdW": -0.3, "RPBE": -0.35}, {"member": "Mo(321)", "rev-vdW-DF2": -0.37, "r²SCAN+rVV10": -0.45, "optB88-vdW": -0.36, "RPBE": -0.2}, {"member": "Ni(111)", "rev-vdW-DF2": -0.03, "r²SCAN+rVV10": -0.01, "optB88-vdW": 0.06, "RPBE": 0.25}, {"member": "NiSi(010)", "rev-vdW-DF2": 0.03, "r²SCAN+rVV10": -0.04, "optB88-vdW": 0.03, "RPBE": 0.19}, {"member": "Pt(111)", "rev-vdW-DF2": -0.08, "r²SCAN+rVV10": -0.27, "optB88-vdW": 0.04, "RPBE": 0.34}, {"member": "PtSi(011)", "rev-vdW-DF2": -0.31, "r²SCAN+rVV10": -0.47, "optB88-vdW": -0.3, "RPBE": -0.14}, {"member": "Rh(100)", "rev-vdW-DF2": -0.44, "r²SCAN+rVV10": -0.57, "optB88-vdW": -0.39, "RPBE": -0.29}, {"member": "Rh(111)", "rev-vdW-DF2": -0.4, "r²SCAN+rVV10": -0.52, "optB88-vdW": -0.29, "RPBE": -0.12}, {"member": "Rh(211)", "rev-vdW-DF2": -0.23, "r²SCAN+rVV10": -0.37, "optB88-vdW": -0.19, "RPBE": 0.18}, {"member": "Ru(0001)", "rev-vdW-DF2": -0.6, "r²SCAN+rVV10": -0.65, "optB88-vdW": -0.53, "RPBE": -0.47}, {"member": "Ru(10-11)", "rev-vdW-DF2": -0.51, "r²SCAN+rVV10": -0.65, "optB88-vdW": -0.42, "RPBE": -0.29}, {"member": "Ru(10-15)", "rev-vdW-DF2": -0.69, "r²SCAN+rVV10": -0.79, "optB88-vdW": -0.61, "RPBE": -0.44}, {"member": "RuAl(110)", "rev-vdW-DF2": -0.16, "r²SCAN+rVV10": -0.25, "optB88-vdW": -0.07, "RPBE": 0.04}, {"member": "ScSi(010)", "rev-vdW-DF2": -0.09, "r²SCAN+rVV10": -0.08, "optB88-vdW": -0.13, "RPBE": 0.09}], "agreement": {"margin": 0.05, "all methods but RPBE": {"on_each_member's_sign": {"agree": 12, "disagree": 0, "too_close_to_tell": 4}, "on_each_pair's_order": {"agree": 96, "disagree": 4, "too_close_to_tell": 20}}, "all methods": {"on_each_member's_sign": {"agree": 9, "disagree": 4, "too_close_to_tell": 3}, "on_each_pair's_order": {"agree": 88, "disagree": 13, "too_close_to_tell": 19}}, "r²SCAN+rVV10 against rev-vdW-DF2": {"on_each_member's_sign": {"agree": 14, "disagree": 0, "too_close_to_tell": 2}, "on_each_pair's_order": {"agree": 101, "disagree": 0, "too_close_to_tell": 19}, "mean_difference": -0.101, "mean_absolute_difference_as_percent_of_the_mean_size": 34.1, "mean_absolute_difference_in_changes_between_members_as_percent_of_their_mean_size": 26.6}, "optB88-vdW against rev-vdW-DF2": {"on_each_member's_sign": {"agree": 12, "disagree": 0, "too_close_to_tell": 4}, "on_each_pair's_order": {"agree": 101, "disagree": 1, "too_close_to_tell": 18}, "mean_difference": 0.06, "mean_absolute_difference_as_percent_of_the_mean_size": 21.1, "mean_absolute_difference_in_changes_between_members_as_percent_of_their_mean_size": 21.2}, "RPBE against rev-vdW-DF2": {"on_each_member's_sign": {"agree": 9, "disagree": 4, "too_close_to_tell": 3}, "on_each_pair's_order": {"agree": 95, "disagree": 6, "too_close_to_tell": 19}, "mean_difference": 0.214, "mean_absolute_difference_as_percent_of_the_mean_size": 69.7, "mean_absolute_difference_in_changes_between_members_as_percent_of_their_mean_size": 46.0}}}, {"quantity": "the barrier, as the rise from the reactants to the highest of them, the top and the products, in eV", "methods_and_checks": ["Plane-wave PAW DFT. rev-vdW-DF2 made the structures and vibrations, from starts that learned potentials proposed, and r²SCAN+rVV10, optB88-vdW and RPBE are single points on those structures. optB88-vdW is close kin to rev-vdW-DF2, so their agreement shows little, and RPBE has no dispersion, so it binds large fragments too weakly. A star marks what is adsorbed. Each fragment is alone in its cell on a clean face, where a film that grows is crowded and rough. Energies are electronic, with no zero-point energy unless they say so. Against 15 barriers of small molecules on Ru, Rh, Ir and NiAl, derived from measurements (three are those of functionals that match molecular beams, one of them RPBE), the mean absolute error was 0.41 eV (46% of the mean size) in rev-vdW-DF2, 0.50 (55%) in r²SCAN+rVV10, 0.35 (39%) in optB88-vdW and 0.16 (18%) in RPBE. On average rev-vdW-DF2 put the 7 from the gas 0.56 eV (77%) too low, the 5 splittings on the surface 0.29 eV (31%) too low and the 3 recombinations 0.28 eV (22%) too high. In rev-vdW-DF2, 29 differences between them of over 0.2 eV (0.87 on average) were 58% off, and 86% had the right sign. So rev-vdW-DF2 missed our pass mark (0.2 eV and 25%, with differences under 50% off and 85% right in sign). RPBE met it. Trends between faces are barely tested. No measured case had a halogen, a precursor or a large ligand, or was on Mo or a silicide."], "members": [{"member": "Co(0001)", "rev-vdW-DF2": 0.78, "r²SCAN+rVV10": 0.96, "optB88-vdW": 0.84, "RPBE": 0.9}, {"member": "Ir(100)", "rev-vdW-DF2": 0.58, "r²SCAN+rVV10": 0.52, "optB88-vdW": 0.65, "RPBE": 0.66}, {"member": "Mo(111)", "rev-vdW-DF2": 0.24, "r²SCAN+rVV10": 0.22, "optB88-vdW": 0.31, "RPBE": 0.35}, {"member": "Mo(321)", "rev-vdW-DF2": 0.55, "r²SCAN+rVV10": 0.56, "optB88-vdW": 0.6, "RPBE": 0.75}, {"member": "Ni(111)", "rev-vdW-DF2": 0.59, "r²SCAN+rVV10": 0.77, "optB88-vdW": 0.66, "RPBE": 0.73}, {"member": "NiSi(010)", "rev-vdW-DF2": 0.89, "r²SCAN+rVV10": 0.92, "optB88-vdW": 0.97, "RPBE": 1.1}, {"member": "Pt(111)", "rev-vdW-DF2": 0.82, "r²SCAN+rVV10": 0.74, "optB88-vdW": 0.94, "RPBE": 1.2}, {"member": "PtSi(011)", "rev-vdW-DF2": 0.65, "r²SCAN+rVV10": 0.66, "optB88-vdW": 0.67, "RPBE": 0.8}, {"member": "Rh(100)", "rev-vdW-DF2": 0.26, "r²SCAN+rVV10": 0.2, "optB88-vdW": 0.34, "RPBE": 0.38}, {"member": "Rh(111)", "rev-vdW-DF2": 0.26, "r²SCAN+rVV10": 0.2, "optB88-vdW": 0.39, "RPBE": 0.52}, {"member": "Rh(211)", "rev-vdW-DF2": 0.53, "r²SCAN+rVV10": 0.48, "optB88-vdW": 0.59, "RPBE": 0.84}, {"member": "Ru(0001)", "rev-vdW-DF2": 0.17, "r²SCAN+rVV10": 0.18, "optB88-vdW": 0.25, "RPBE": 0.27}, {"member": "Ru(10-11)", "rev-vdW-DF2": 0.26, "r²SCAN+rVV10": 0.2, "optB88-vdW": 0.36, "RPBE": 0.44}, {"member": "Ru(10-15)", "rev-vdW-DF2": 0.23, "r²SCAN+rVV10": 0.21, "optB88-vdW": 0.35, "RPBE": 0.47}, {"member": "RuAl(110)", "rev-vdW-DF2": 0.41, "r²SCAN+rVV10": 0.29, "optB88-vdW": 0.53, "RPBE": 0.47}, {"member": "ScSi(010)", "rev-vdW-DF2": 0.77, "r²SCAN+rVV10": 0.84, "optB88-vdW": 0.8, "RPBE": 1.03}], "agreement": {"margin": 0.05, "all methods but RPBE": {"on_each_member's_sign": {"agree": 16, "disagree": 0}, "on_each_pair's_order": {"agree": 92, "disagree": 3, "too_close_to_tell": 25}}, "all methods": {"on_each_member's_sign": {"agree": 16, "disagree": 0}, "on_each_pair's_order": {"agree": 86, "disagree": 8, "too_close_to_tell": 26}}, "r²SCAN+rVV10 against rev-vdW-DF2": {"on_each_member's_sign": {"agree": 16, "disagree": 0}, "on_each_pair's_order": {"agree": 94, "disagree": 1, "too_close_to_tell": 25}, "mean_difference": -0.0025, "mean_absolute_difference_as_percent_of_the_mean_size": 12.8, "mean_absolute_difference_in_changes_between_members_as_percent_of_their_mean_size": 32.9}, "optB88-vdW against rev-vdW-DF2": {"on_each_member's_sign": {"agree": 16, "disagree": 0}, "on_each_pair's_order": {"agree": 99, "disagree": 0, "too_close_to_tell": 21}, "mean_difference": 0.0788, "mean_absolute_difference_as_percent_of_the_mean_size": 15.8, "mean_absolute_difference_in_changes_between_members_as_percent_of_their_mean_size": 13.3}, "RPBE against rev-vdW-DF2": {"on_each_member's_sign": {"agree": 16, "disagree": 0}, "on_each_pair's_order": {"agree": 95, "disagree": 2, "too_close_to_tell": 23}, "mean_difference": 0.182, "mean_absolute_difference_as_percent_of_the_mean_size": 36.5, "mean_absolute_difference_in_changes_between_members_as_percent_of_their_mean_size": 36.6}}}]}